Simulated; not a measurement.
{"formula": "Eu2CoAl4Ge2", "space_group": "I4/mmm", "property": "plasma frequency and Fermi velocity", "method": {"name": "r²SCAN", "program": "The DFT code and BoltzTraP2 26.3.1", "known_error": "In our tests on 28 metals, its plasma frequencies missed the measured ones by 13% in the median and were mostly too high, most of all in the magnets Fe and FeSn, at 1.7 and 2.6 times the measured."}, "notes": ["BoltzTraP2 interpolated the bands from 162 irreducible k-points. The sums over the Fermi surface are at 300 K, without spin–orbit coupling. The plasma frequency is Drude's, unscreened. All electrons are taken to have one mean free path λ, which isn't calculated. Correlations that make electrons heavier are left out.", "These are the figures of the magnetic order that is given, and can change much with that order.", "The remaining notes are on the crystal's structure and ground state.", "r²SCAN puts Eu's filled 4f levels too high, which narrows the gap of a compound of divalent Eu or closes it, and its volume can be 5% too small. It also binds trivalent Eu too weakly, by about 0.6 eV for each Eu atom beyond its usual error, in our test against measurement.", "r²SCAN can choose the wrong magnetic order in a metal."], "values": {"plasma_frequency_eV": 2.24, "rms_fermi_velocity_1e5_m_per_s": 2.63, "resistivity_times_mean_free_path_1e-16_ohm_m2": 28.6, "lowest_plasma_frequency_eV": 0.79, "highest_plasma_frequency_eV": 2.69, "resistivity_times_mean_free_path_along_best_axis_1e-16_ohm_m2": 20.0, "resistivity_times_mean_free_path_along_worst_axis_1e-16_ohm_m2": 196}, "structure": {"cell": {"a": 4.163, "c": 20.206}, "sites": [["Eu", "4e", 0, 0, 0.1847], ["Co", "2a", 0, 0, 0], ["Al", "8g", 0, 0.5, 0.0638], ["Ge", "4e", 0, 0, 0.3482]], "relaxed_in": "r²SCAN", "starting_structure": "a calculated one, made by putting other elements into a structure from the Materials Project or the Crystallography Open Database and relaxing it with the learned potential PET-OMat"}, "ground_state": {"method": "r²SCAN", "program": "dft", "energy_above_hull_meV_per_atom": 0, "magnetic_order": "antiferromagnetic"}, "notes_on_the_results": {"notes": ["The plasma frequency is 2.69 eV in the ab plane and 0.79 along c, with a root mean square of 2.24. On their own k-mesh, these sums have 0.54 states per eV and atom at the Fermi level.", "The resistivity times λ is 20.0 × 10⁻¹⁶ Ω m² in the ab plane and 196 along c, with a harmonic mean of 28.6."]}, "run_times": {"this_property": ["r²SCAN single point with band energies, 5 runs (18 atoms, 288 k-points, spin-polarised): from 30 s (bands at 77 k-points) to 4.7 min (bands at 320 k-points) on 16 vCPUs, summing to 10 min.", "BoltzTraP2, band interpolation and Boltzmann transport, 3 runs (18 atoms, 36 bands): from 6 s (40 irreducible k-points) to 9 s (162 irreducible k-points) on 4 vCPUs (Intel Xeon), summing to 22 s.", "Together these used 2.7 vCPU-hours."]}}